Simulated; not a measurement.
{"formula": "AcCuAsH", "space_group": "P3m1", "property": "spin–orbit splittings at the band edges", "method": {"name": "r²SCAN with spin–orbit coupling", "program": "dft", "known_error": "In our tests on 11 semiconductors with no atom heavier than tellurium, r²SCAN's split-off energies were typically 5% under the measured ones (in Carrier and Wei, arXiv:cond-mat/0403409), while its gaps are usually too narrow, and its spin splittings have had only one test against measurement (Sakano et al., arXiv:1205.3005)."}, "notes": ["The bands, and so the gap, were made self-consistent with spin–orbit coupling, with no atom moved."], "caution": "Some of these results are doubtful; see the notes after them.", "values": {"r²SCAN_gap_without_the_coupling_eV": 0.41, "r²SCAN_gap_with_the_coupling_eV": 0.4, "valence_top_at": "A", "conduction_bottom_at": "Γ", "valence_spin_splitting_meV": 0, "valence_spin_splitting_coefficient_α_eV_Å": "under 0.05", "conduction_spin_splitting_meV": 2, "conduction_spin_splitting_coefficient_α_eV_Å": 0.23}, "structure": {"cell": {"a": 4.286, "c": 4.54}, "sites": [["Ac", "1a", 0, 0, 0], ["Cu", "1b", "1/3", "2/3", 0.4551], ["As", "1c", "2/3", "1/3", 0.5281], ["H", "1b", "1/3", "2/3", 0.0774]], "relaxed_in": "r²SCAN", "starting_structure": "a calculated one from the Alexandria database"}, "ground_state": {"method": "r²SCAN", "program": "dft", "energy_above_hull_meV_per_atom": 0, "magnetic_order": "none"}, "notes_on_the_results": {"notes": ["r²SCAN's gap with the coupling, 0.40 eV, is well under HSE06's with spin–orbit coupling, 0.78, which can make the spin splittings many times too large.", "Without the coupling, neither edge is a threefold level that lies clear of the other bands, so no split-off energy is given.", "Spins at the valence edge: the band's two branches lie within 1 meV of each other. Near A they have no splitting that is linear in k, or one with a coefficient under 0.05 eV Å. The fit gives about 0.036, which is too small to be resolved here.", "Spins at the conduction edge: the band's two branches lie 2.1 meV apart. The edge lies 0.004 Å⁻¹ from Γ, where time reversal makes them meet, and under 1 meV lower than the band there. Near Γ they part by 2αk, with a linear coefficient α of 0.23 eV Å across [0 0 1] and next to nothing along it. The spins circle round the point at right angles to k, in Rashba's pattern. Their component along any one axis makes up at most 50% of their squared length, with each direction of k weighted by its splitting squared. Rashba's pattern makes up 100% of the spins' squared length, with the same weights.", "The remaining notes are on the crystal's structure and ground state.", "In r²SCAN, a gap as narrow as this crystal's is often half the real one, or less."]}, "run_times": {"this_property": ["r²SCAN+SOC single point with band energies (4 atoms, 243 k-points, with a search for the band edges over many further k-points): 29 s on 16 vCPUs (Intel Xeon)."]}}